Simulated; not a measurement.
{"formula": "Y5HfZn6", "space_group": "Immm", "property": "relaxed structure and formation energy", "method": {"name": "r²SCAN", "program": "dft", "known_error": "On alloys and other crystals with few anions or none in our tests, it missed measured formation enthalpies by 0.05 eV per atom and volumes by 1.5% on average. Its competing phases and elements may have used any of our builds. Put on one zero, their energies agreed within 0.13 meV per atom in nine of ten, but about one magnetic run in fifty ended in another state."}, "notes": ["A learned potential took the relaxation's first steps, and DFT finished it. No distortion of lower symmetry was looked for, except any that an order of spins or orbitals brings, so the crystal may be unstable against one.", "The values with spin–orbit coupling rest on a further run, with no atom moved and the spins started along c. All the others leave it out.", "The hull is built from a list of measured and predicted phases of these elements, in the same method. Most of those were relaxed by a learned potential and then loosely by DFT, which in a few left the potential's cell as it was.", "In our tests the cohesive energies of 22 transition metals missed by 0.4 eV per atom on average, and a compound carries its elements' errors in proportion.", "The states at the Fermi level are averaged over about 0.1 eV.", "A label such as Y1 counts that element's sites, in the structure's order.", "The formation energy is relative to hcp Y (ferromagnetic in r²SCAN, unlike the real metal; the moments lower that metal by about 40 meV per Y atom), hcp Hf and hcp Zn.", "Our list of phases has no other structure of this formula, so none was compared."], "caution": "Some of these results are doubtful; see the notes after them.", "structure": {"cell": {"a": 4.969, "b": 6.981, "c": 14.958}, "sites": [["Y", "2a", 0, 0, 0], ["Y", "4i", 0, 0, 0.3244], ["Y", "4j", 0.5, 0, 0.162], ["Hf", "2d", 0.5, 0, 0.5], ["Zn", "4h", 0, 0.2164, 0.5], ["Zn", "8l", 0, 0.2693, 0.158]], "relaxed_in": "r²SCAN", "before_relaxation": {"source": "a calculated one from the Alexandria database", "space_group": "Immm", "cell": {"a": 4.983, "b": 7.045, "c": 15.023}, "sites": [["Y", "2a", 0, 0, 0], ["Y", "4i", 0, 0, 0.3262], ["Y", "4j", 0.5, 0, 0.1629], ["Hf", "2d", 0.5, 0, 0.5], ["Zn", "4h", 0, 0.2198, 0.5], ["Zn", "8l", 0, 0.2663, 0.1586]]}}, "values": {"formation_energy_eV_per_atom": -0.331, "energy_above_hull_meV_per_atom": 39, "cohesive_energy_eV_per_atom": 3.31, "band_gap_eV": 0.0, "states_at_fermi_level_per_eV_per_atom": 0.7, "unenhanced_sommerfeld_coefficient_mJ_per_K2_per_mol_of_atoms": 1.65, "density_g_per_cm3": 6.5, "volume_Å3_per_atom": 21.62, "magnetic_order": "ferromagnetic", "kind_of_order_is_decided_in_this_method": false, "net_moment_μB_per_formula_unit": 0.7, "formation_energy_with_spin_orbit_eV_per_atom": -0.331, "band_gap_with_spin_orbit_eV": 0.0, "dimensions_of_bonding": 3, "is_polar": false, "nearest_neighbours_Å": {"Hf–Zn": 2.86, "Y–Zn": 2.97}, "neighbours": {"Y1": "8 Zn (4 at 3.02 and 4 at 3.18 Å), 4 Y at 3.47 Å and 2 Hf at 3.49 Å", "Y2": "8 Zn (4 at 2.97, 2 at 3.03 and 2 at 3.12 Å), 4 Y (2 at 3.47 and 2 at 3.50 Å) and 2 Hf at 3.62 Å", "Y3": "8 Zn (4 at 3.12, 2 at 3.13 and 2 at 3.14 Å) and 6 Y (4 at 3.47 and 2 at 3.50 Å)", "Hf": "8 Zn (4 at 2.86 and 4 at 2.91 Å) and 6 Y (2 at 3.49 and 4 at 3.62 Å)", "Zn1": "2 Hf at 2.91 Å, 1 Zn at 3.02 Å and 6 Y (2 at 3.03, 2 at 3.13 and 2 at 3.18 Å)", "Zn2": "1 Hf at 2.86 Å, 7 Y at 2.97 to 3.14 Å and 1 Zn at 3.22 Å"}, "lowest_mixture_of_other_formulas": [{"formula": "YZn", "space_group": "Pm-3m", "share_of_atoms": 0.75, "formation_energy_eV_per_atom": -0.385, "structure_is_from": "the Materials Project"}, {"formula": "Hf2Zn", "space_group": "I4/mmm", "share_of_atoms": 0.125, "formation_energy_eV_per_atom": -0.202, "structure_is_from": "the Materials Project"}, {"formula": "YZn2", "space_group": "Imma", "share_of_atoms": 0.125, "formation_energy_eV_per_atom": -0.453, "structure_is_by_analogy": true}], "energy_above_that_mixture_meV_per_atom": 39}, "notes_on_the_results": {"notes": ["The magnetic order is undecided, since no order with opposed spins was tried. DFT often gives a metal weak moments that the real one lacks, so this one's may not be real.", "Its states at the Fermi level have no value with spin–orbit coupling, since the ground state and the further runs with it and without it don't all have the same net moment, which may or may not be the coupling's doing.", "The moments vanish in a run with spin–orbit coupling, so the magnetic order that is given may exist only without it."]}, "run_times": {"relaxation_and_ground_state": ["The learned potential PET-MAD, first guess at the structure, which DFT may not use (12 atoms): 22 s on 4 vCPUs (AMD EPYC).", "r²SCAN single point, 4 runs (12 atoms): from 14 s (135 k-points, light settings) to 34 s (135 k-points, spin-polarised, light settings) on 4 vCPUs (AMD EPYC), summing to 1.7 min.", "r²SCAN single point, 2 runs (12 atoms, 360 k-points): 8 s and 29 s (spin-polarised) on 16 vCPUs (AMD EPYC).", "r²SCAN relaxation, 2 runs (12 atoms, 144 k-points, spin-polarised, 5 steps): 25 to 26 s each on 16 vCPUs (AMD EPYC).", "r²SCAN single point with band energies (12 atoms, 360 k-points, bands at 162 k-points, spin-polarised): 35 s on 16 vCPUs (AMD EPYC).", "r²SCAN single point with density of states, 2 runs (12 atoms, 72 k-points, 576-point k-mesh for the density of states, spin-polarised): 26 to 28 s each on 16 vCPUs (AMD EPYC).", "r²SCAN+SOC single point with density of states (12 atoms, 72 k-points, 576-point k-mesh for the density of states): 87 s on 16 vCPUs (AMD EPYC).", "Together these used 79 vCPU-minutes."]}}